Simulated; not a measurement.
{"formula": "CsCuF6", "space_group": "R-3m", "property": "effective masses", "method": {"name": "r²SCAN without spin–orbit coupling or phonons, as the bare bands' conductivity masses, averaged over each edge's carriers at 300 K", "program": "The DFT code and BoltzTraP2 26.3.1"}, "notes": ["A carrier's mass is the harmonic mean over directions.", "The distance to the next band is the least at one k-point, among the states within 0.1 eV of the edge.", "Spin–orbit coupling splits a degenerate valence top, and can make the holes' density-of-states mass lighter.", "Coordinates of k are in the reciprocal axes of the conventional cell.", "The remaining notes are on the crystal's structure and ground state.", "In our tests on oxides and fluorides of Cu or Ag that is beyond divalent, the gap in r²SCAN was typically 45 to 65% narrower than HSE06's, which may itself be too wide."], "caution": "Some of these results are doubtful; see the notes after them.", "values": {"electron_mass_mₑ": 6.6, "electron_masses_by_direction_mₑ": {"in the ab plane": 5.8, "along c": 8.8}, "electron_density_of_states_mass_mₑ": 13, "effective_density_of_conduction_states_at_300_K_per_cm3": 1.2e+21, "conduction_bottom_at": "zone-boundary point k = (0, 0.5, 1)", "distance_to_the_next_conduction_band_eV": 0.02, "hole_mass_mₑ": 7.1, "hole_masses_by_direction_mₑ": {"in the ab plane": 8.9, "along c": 5.1}, "hole_density_of_states_mass_mₑ": 12, "effective_density_of_valence_states_at_300_K_per_cm3": 1e+21, "valence_top_at": "zone-boundary point k = (0, 0, 1.5)", "distance_to_the_next_valence_band_eV": 0.0}, "structure": {"cell": {"a": 5.758, "c": 14.34}, "sites": [["Cs", "3a", 0, 0, 0], ["Cu", "3b", 0, 0, 0.5], ["F", "18h", 0.1445, 0.8555, 0.4295]], "relaxed_in": "r²SCAN", "starting_structure": "a calculated one from the Alexandria database"}, "ground_state": {"method": "r²SCAN", "program": "dft", "energy_above_hull_meV_per_atom": 25, "magnetic_order": "none"}, "notes_on_the_results": {"notes": ["Two bands meet at the valence top, to within 5 meV.", "The gap of these bands, 1.23 eV, is well under HSE06's with spin–orbit coupling, 2.74, but HSE06 can overstate the gaps of such compounds, so either may be the nearer."], "on_the_method": {"known_error": "We have no test on bands as narrow as its electrons' and holes', whose masses depend strongly on the functional, and whose real carriers often hop as small polarons."}}, "run_times": {"this_property": ["r²SCAN single point with band energies, 2 runs (8 atoms, 4×4×4 k-mesh): 10 s (bands at 10 k-points) and 13 s (bands at 44 k-points) on 4 vCPUs (Intel Xeon).", "r²SCAN single point with band energies, 3 runs (8 atoms, 4×4×4 k-mesh): from 4 s to 6 s (both of those: bands at 320 k-points) on 16 vCPUs, summing to 16 s.", "BoltzTraP2, band interpolation and Boltzmann transport (8 atoms, 8 bands, 294 irreducible k-points): 6 s on 4 vCPUs (AMD EPYC).", "Together these used 6.2 vCPU-minutes."]}}